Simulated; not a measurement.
{"formula": "FeAl3Si2", "space_group": "Pbcn", "property": "pair of antisites", "of": {"defect": "Al and Si on each other's sites", "charge": 0}, "method": {"name": "r²SCAN supercell, relaxed in a fixed cell", "program": "dft", "known_error": "It wasn't checked against measurement; in seven tests a larger cell changed it by up to 0.34 eV, and may change it by more where the two atoms aren't neighbours or leave their sites."}, "notes": ["Two nearby atoms of unlike elements, from among Al, Fe and Si, were exchanged in a supercell of 96 atoms that repeats every 12.0 Å, and all atoms were relaxed in the fixed cell.", "An element's sites are numbered in the order in which the structure lists them.", "The remaining notes are on the crystal's structure and ground state.", "r²SCAN puts the magnetic metals Cr, Fe and Co too low in energy beside many of their compounds, so one that has been made can seem unstable, most of all where that element is among its competing phases."], "values": {"energy_to_exchange_two_nearby_atoms_eV": 0.3}, "structure": {"cell": {"a": 6.022, "b": 6.025, "c": 9.408}, "sites": [["Fe", "4c", 0, 0.0118, 0.25], ["Al", "4a", 0, 0, 0], ["Al", "8d", 0.1397, 0.3675, 0.1366], ["Si", "8d", 0.1636, 0.3275, 0.8451]], "relaxed_in": "r²SCAN", "starting_structure": "a calculated one from the Materials Project"}, "ground_state": {"method": "r²SCAN", "program": "dft", "energy_above_hull_meV_per_atom": 16, "magnetic_order": "none"}, "notes_on_the_results": {"notes": ["The cheapest pair is Al2–Si (2.57 Å), whose exchange takes 0.30 eV.", "The mean distance to the atoms that were nearest to each site goes from 2.64 to 2.61 Å with Si on Al2's site (2 Fe, 4 Al and 3 Si, which end at 2.47 to 2.92 Å) and from 2.59 to 2.62 Å with Al on Si's site (2 Fe, 4 Al and 2 Si, which end at 2.46 to 2.74 Å).", "A learned potential (PET-OMat) gave DFT its first guesses, and found no other low minimum by pushing the atoms around this pair, leaving aside any in which it goes back. Also relaxed: Al1–Si (2.64 Å), 0.02 eV higher; Al2–Si (2.60 Å), 0.02 eV higher; Al2–Si (2.76 Å), 0.02 eV higher; Al1–Si (2.70 Å), 0.04 eV higher; Al2–Si (2.69 Å), 0.06 eV higher. Further pairs were relaxed only with that potential, which puts Fe–Si (2.42 Å), Al1–Fe (2.35 Å), Al2–Fe (2.54 Å) and 2 more higher, though it can misrank them."]}, "run_times": {"this_property": ["The learned potential PET-OMat, relaxations of a supercell with an antisite pair (96 atoms, 11 defect positions): 53 s on 16 vCPUs (AMD EPYC).", "r²SCAN relaxation in a fixed cell, 7 runs (96 atoms, 16 k-points): from 56 s to 76 s (both of those: 4 steps) on 16 vCPUs (AMD EPYC), summing to 7.5 min.", "r²SCAN single point, 19 runs: from 16 s (24 atoms, 500 k-points) to 5.2 min (96 atoms, 5×5×5 k-mesh) on 16 vCPUs, summing to 58 min.", "r²SCAN single point (24 atoms, 64 k-points): 14 s on 4 vCPUs (AMD EPYC).", "Together these used 18 vCPU-hours.", "Its runs, timed or not, include those on the perfect crystal."]}}